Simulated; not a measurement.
{"formula": "AgCuInGaTe4", "space_group": "I-4", "property": "point defect", "of": {"defect": "Ag vacancy"}, "method": {"name": "HSE06 supercell at one k-point, with the atoms held where r²SCAN+rVV10 left them after a search in PBEsol, and corrected for its size", "program": "VASP 6.6.1, with our DFT code for the band gap and the permittivities, and pydefect 0.10.1 for the correction", "known_error": "This sort of defect wasn't checked systematically, but donors' levels deeper than 0.1 eV were 0.3 eV from measured ones on average, and anion vacancies' 0.5 eV."}, "notes": ["Charges from +1 to −1 were calculated, in a supercell of 48 atoms whose images lie 11.6 Å apart. There, at one mean-value k-point, away from Γ, VASP relaxed six defect structures with PBEsol, and then, with r²SCAN+rVV10, the best at each charge that the defect held. A relaxation stops, often at its first step in the second functional, once it is predicted to gain under 4 meV more in the first or 8 meV in the second, and that gain is counted. One that runs out of steps may have up to 50 meV left. The size correction (after Kumagai and Oba) uses a static permittivity of 12.8 to 13.4 by axis.", "A shallow level's depth isn't the hybrid's own, since the model takes its mass and permittivity from the study in r²SCAN.", "The remaining notes are on the crystal's structure and ground state.", "r²SCAN+rVV10 puts Cu's and Ag's filled d levels too high, so such a compound's gap is typically 0.6 to 1.1 eV too narrow, and can close.", "With spin–orbit coupling a gap in r²SCAN+rVV10 is usually too narrow, so it needn't be nearer the real one than the gap without."], "caution": "Some of these results are doubtful; see the notes after them.", "structure": {"cell": {"a": 6.256, "c": 12.25}, "sites": [["Ag", "2a", 0, 0, 0], ["Cu", "2c", 0, 0.5, 0.25], ["In", "2d", 0, 0.5, 0.75], ["Ga", "2b", 0, 0, 0.5], ["Te", "8g", 0.2241, 0.2581, 0.3744]], "relaxed_in": "r²SCAN+rVV10", "starting_structure": "a calculated one from the Materials Project"}, "values": {"host_band_gap_eV": 1.1, "stable_charges": [0, -1], "transition_levels": [{"charges": "0/-1", "above_valence_band_eV": 0.03, "below_conduction_band_eV": 1.08, "kind": "shallow acceptor"}]}, "ground_state": {"method": "r²SCAN+rVV10", "program": "our DFT code", "energy_above_hull_meV_per_atom": 5, "magnetic_order": "none"}, "notes_on_the_results": {"notes": ["VASP then ran HSE06 on two of the defect's structures and on the perfect cell, with the atoms held. Those are the states that were stable in r²SCAN or might become so, and the hybrid hasn't tested any other charge. The valence-band top is the perfect cell's highest level, moved by r²SCAN's step from its k-point to the true top, and the gap of 1.1 eV is HSE06's by our DFT code. These values leave out spin–orbit coupling, which narrows the ground state's gap by 0.18 eV.", "As the Fermi level rises through the gap, the defect's charge goes from 0 to −1. (0/−1) is shallow: no deeper state of its hole was found, and a hydrogen-like model with a calculated band mass of 0.31 free-electron masses binds it by roughly 0.025 eV. No positive state was found to be stable in the gap.", "Counting from the valence-band top, the study from r²SCAN+rVV10's energies, in the same gap, has (0/−1) shallow, about 0.025 eV from the valence-band top by a hydrogen-like model.", "At a charge of −1, its 4 nearest Te (at first 2.76 Å away) move about 0.2 Å inwards.", "In HSE06 some of the charge is in a band at a charge of 0, so that state is left out.", "These further numbers aren't settled. A state at a charge of 0 isn't counted, since some of the charge is in a band. If it is counted, then by HSE06's own states, at 0 and −1, (0/−1) lies 0.00 eV above the valence-band top. The energy of so spread a hole depends on the cell. At its one k-point, the perfect crystal's highest filled level lies 0.19 eV below the valence-band top, and the hole gains up to 0.09 eV by exchange with itself."]}, "run_times": {"this_property": ["Our DFT code, r²SCAN single point, 2 runs (8 atoms): 13 s (36 k-points) and 27 s (144 k-points) on 4 vCPUs (Intel Xeon Platinum 8488C).", "Our DFT code, r²SCAN single point with band energies, 3 runs (8 atoms): from 14 s (5×5×5 k-mesh, bands at 3 k-points) to 46 s (75 k-points, bands at 4 k-points) on 4 vCPUs, summing to 1.7 min.", "Our DFT code, HSE06 single point with band energies (8 atoms, 75 k-points, bands at 1 k-point): 69 s on 16 vCPUs (Intel Xeon).", "Our DFT code, r²SCAN DFPT Γ-point phonons, permittivity and Born charges with their ground state (8 atoms, 144 k-points, further k-points of its own for the field's response): 2.8 min on 16 vCPUs (Intel Xeon).", "pydefect, finite-size charge corrections, 6 runs: 2 to 3 s each on 4 vCPUs, summing to 14 s.", "Its runs, timed or not, include those on the perfect crystal, and the semilocal search for the defect's structures."]}}